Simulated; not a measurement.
{"formula": "LiSrAl3N4", "space_group": "P-1", "property": "the gap in a hybrid whose exact exchange follows the crystal's screening at every distance", "method": {"name": "a range-separated dielectric-dependent hybrid, starting from the crystal as relaxed in r²SCAN", "program": "dft", "run_in": "DD-RSH-CAM with spin–orbit coupling", "in_general": "DD-RSH-CAM (Chen et al., 2018, Phys. Rev. Materials 2, 073803) has full exact exchange at short range, and at long range a share 1/ε∞, by r²SCAN. Elements beyond Ni bring spin–orbit coupling, except beside some lanthanides. Zero-point motion is omitted. On 37 semiconductors without O or Cu, at measured cells, its mean error was 0.16 eV, and plain HSE06's 0.22. Many oxides' gaps are 0.5 to 1 eV too wide. The DFT code gives the permittivity, the screening and the levels. Our own scripts fit the range, and find the band edges, taking levels between the k-mesh's points from a like hybrid of shorter range."}, "notes": ["The DFT code calculated the crystal as relaxed in r²SCAN, with no atom moved, and made its orbitals self-consistent in the dielectric-dependent hybrid DD-RSH-CAM. Here its share of exact exchange falls from 100% at short range to 21.7% at long range, and the rest is PBE's. The share is half way down when two electrons are 0.35 Å apart."], "structure": {"cell": {"a": 5.838, "b": 7.473, "c": 9.917, "alpha": 83.63, "beta": 76.83, "gamma": 79.59}, "sites": [["Li", "2i", 0.0313, 0.1738, 0.3881], ["Li", "2i", 0.2897, 0.3203, 0.8552], ["Sr", "2i", 0.4762, 0.1159, 0.1283], ["Sr", "2i", 0.4957, 0.366, 0.3727], ["Al", "2i", 0.031, 0.939, 0.1244], ["Al", "2i", 0.0524, 0.4543, 0.6232], ["Al", "2i", 0.0635, 0.7035, 0.8669], ["Al", "2i", 0.3216, 0.057, 0.6003], ["Al", "2i", 0.325, 0.5597, 0.1019], ["Al", "2i", 0.3318, 0.7915, 0.3525], ["N", "2i", 0.1144, 0.4171, 0.2202], ["N", "2i", 0.1263, 0.145, 0.9957], ["N", "2i", 0.1507, 0.6324, 0.4716], ["N", "2i", 0.1589, 0.9093, 0.7387], ["N", "2i", 0.3018, 0.7908, 0.1674], ["N", "2i", 0.331, 0.2952, 0.6438], ["N", "2i", 0.3373, 0.0228, 0.4117], ["N", "2i", 0.3488, 0.5686, 0.9075]], "relaxed_in": "r²SCAN", "starting_structure": "a calculated one from the Materials Project"}, "values": {"band_gap_by_DD-RSH-CAM_in_eV": 4.91, "excess_of_the_least_direct_gap_over_the_band_gap_by_DD-RSH-CAM_in_eV": 0.29, "electronic_permittivity_by_r²SCAN": 4.61, "inverse_range_of_the_screening_in_Å⁻¹": 1.36}, "notes_on_the_results": {"notes": ["The share at long range is the inverse of the electronic permittivity, which by perturbation theory in r²SCAN is 4.61, the mean of the principal values 4.46, 4.68 and 4.71.", "The inverse range, μ = 1.36 Å⁻¹, is fitted to the screening, as calculated at 1722 wavevectors in the random-phase approximation on r²SCAN's bands.", "Band gap in DD-RSH-CAM, with spin–orbit coupling: 4.91 eV, indirect, from a point near k = (0.13, 0.33, 0.5) to the zone-boundary point k = (0.5, 0.5, 0.5). The least direct gap is 5.20 eV, at a point near k = (0.22, 0.39, 0.54). Without the coupling the band gap is the same. The change that the coupling makes was found on a coarser k-mesh. Here k is in the reciprocal axes of the conventional cell."]}, "run_times": {"this_calculation": ["r²SCAN DFPT permittivity and Born charges with their ground state (36 atoms, 30 k-points, further k-points of its own for the field's response): 28 s on 16 vCPUs (AMD EPYC).", "RPA@r²SCAN dielectric matrix at one q-point with its ground state (36 atoms, 2 k-points, 1,724 empty bands, 150 eV screening cutoff): 98 s on 16 vCPUs (Intel Xeon).", "DD-RSH-CAM single point, 2 runs (36 atoms): 58 s (12 k-points) and 1.9 min (18 k-points) on 16 vCPUs (AMD EPYC).", "DD-RSH-CAM's screened stand-in single point with band energies, 2 runs (36 atoms, bands at 8 k-points): 2.4 min (12 k-points) and 11 min (18 k-points) on 16 vCPUs.", "r²SCAN+SOC single point with band energies (36 atoms, 16 k-points, with a search for the band edges over many further k-points): 51 s on 16 vCPUs (Intel Xeon).", "DD-RSH-CAM+SOC single point (36 atoms, 12 k-points): 9.2 min on 16 vCPUs (AMD EPYC).", "DD-RSH-CAM's screened stand-in+SOC single point with band energies (36 atoms, 12 k-points, bands at 3 k-points): 6.2 min on 32 vCPUs (AMD EPYC).", "Together these used 11 vCPU-hours."]}}